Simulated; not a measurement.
{"formula": "Th2Cu4GaSi3", "space_group": "P-4m2", "property": "Bader charges", "method": {"name": "r²SCAN, with Bader's analysis of the density", "program": "our DFT code", "known_error": "In our tests on over 100 crystals, our DFT code's and VASP's mean charges of an element differed by 0.01 e in the median, and by about 0.3 e at most, in perchlorates, where our DFT code's match a calculation with all the electrons."}, "notes": ["Sites are numbered by element in the order of the structure's list, and are given only where an element's atoms differ by 0.05 e or more.", "A Bader charge is not an oxidation state: in a salt it's usually smaller, and in an alloy it also counts how the atoms share the space.", "Our own script averages the atoms' charges, and gives any maximum of the density on a bond between two like atoms of a non-metal or metalloid to those atoms.", "Electrons between the atoms, as in an electride, count as an atom's unless the density has a maximum there.", "The values leave out spin–orbit coupling."], "structure": {"cell": {"a": 4.123, "c": 9.867}, "sites": [["Th", "2g", 0, 0.5, 0.244], ["Cu", "1a", 0, 0, 0], ["Cu", "1b", 0.5, 0.5, 0], ["Cu", "2g", 0, 0.5, 0.6328], ["Ga", "1c", 0.5, 0.5, 0.5], ["Si", "1d", 0, 0, 0.5], ["Si", "2g", 0, 0.5, 0.8721]], "relaxed_in": "r²SCAN", "starting_structure": "a calculated one from the Alexandria database"}, "values": {"mean_charges_e": {"Th": 1.79, "Cu": -0.48, "Ga": -0.11, "Si": -0.52}, "charges_of_unlike_sites_e": {"Cu1": -0.37, "Cu2": -0.38, "Cu3": -0.59, "Si1": -0.43, "Si2": -0.56}, "mean_basin_volumes_Å3": {"Th": 21.6, "Cu": 14.2, "Ga": 15.6, "Si": 17.3}}, "ground_state": {"method": "r²SCAN", "program": "our DFT code", "energy_above_hull_meV_per_atom": 0, "magnetic_order": "none"}, "run_times": {"this_property": ["Our DFT code, r²SCAN single point with Bader charges (10 atoms, 576 k-points): 50 s on 4 vCPUs (Intel Xeon)."]}}